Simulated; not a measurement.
{"formula": "Ni5Pt7", "space_group": "C2", "property": "electric field gradients and quadrupole couplings", "method": {"name": "r²SCAN", "program": "our DFT code", "known_error": "These runs use our DFT code's usual PAW data, as the ground state did."}, "notes": ["The gradients are for atoms at rest. Vzz is the tensor's principal value of largest size. A coupling is the size of eQVzz/h, for the isotope's tabulated quadrupole moment Q (Stone, IAEA, INDC(NDS)-0833, 2021). A site's number counts its element's sites in the structure's order.", "Spin–orbit coupling is left out, which can move the gradients at and beside Pt. In our tests it moved some heavy elements' by next to nothing, and Bi's in Bi₂Se₃ by over half.", "The gradients are those of the magnetic state, whose order, uneven filling of the orbitals or slight distortion can give a site a gradient or an asymmetry that the structure's symmetry forbids. Where it makes a site's atoms differ, the largest is given. An NQR line leaves out the hyperfine field of that order, which would split it.", "The remaining notes are on the crystal's structure and ground state.", "r²SCAN can give a metal moments that are too large, or that the real one lacks, and can choose the wrong order."], "caution": "Some of these results are doubtful; see the notes after them.", "structure": {"cell": {"a": 13.147, "b": 5.341, "c": 4.657, "beta": 90.52}, "sites": [["Ni", "2a", 0, 0, 0], ["Ni", "4c", 0.1665, 0.0069, 0.3335], ["Ni", "4c", 0.1684, 0.2541, 0.8335], ["Pt", "2a", 0, 0.4901, 0], ["Pt", "2b", 0, 0.241, 0.5], ["Pt", "2b", 0, 0.7555, 0.5], ["Pt", "4c", 0.1687, 0.7634, 0.847], ["Pt", "4c", 0.1712, 0.5027, 0.3423]], "relaxed_in": "r²SCAN", "starting_structure": "a calculated one from the Alexandria database"}, "values": {"sites": {"Ni1": {"Vzz_1e21_V_per_m2": 3.88, "asymmetry": 0.02, "isotope": "61Ni", "quadrupole_coupling_size_MHz": 15.2, "highest_NQR_line_MHz": 7.6}, "Ni2": {"Vzz_1e21_V_per_m2": 2.68, "asymmetry": 0.77, "isotope": "61Ni", "quadrupole_coupling_size_MHz": 10.5, "highest_NQR_line_MHz": 5.76}, "Ni3": {"Vzz_1e21_V_per_m2": 2.33, "asymmetry": 0.81, "isotope": "61Ni", "quadrupole_coupling_size_MHz": 9.12, "highest_NQR_line_MHz": 5.04}, "Pt1": {"Vzz_1e21_V_per_m2": -1.05, "asymmetry": 0.69, "Vzz_axis": "along c"}, "Pt2": {"Vzz_1e21_V_per_m2": 3.3, "asymmetry": 0.28, "Vzz_axis": "towards a neighbouring Ni"}, "Pt3": {"Vzz_1e21_V_per_m2": 4.52, "asymmetry": 0.8, "Vzz_axis": "at 90° to its shortest bond (to Pt)"}, "Pt4": {"Vzz_1e21_V_per_m2": 4.36, "asymmetry": 0.63, "Vzz_axis": "at 59° to its shortest bond (to Ni)"}, "Pt5": {"Vzz_1e21_V_per_m2": -3.09, "asymmetry": 0.58, "Vzz_axis": "towards a neighbouring Pt"}}}, "ground_state": {"method": "r²SCAN", "program": "our DFT code", "energy_above_hull_meV_per_atom": 48, "magnetic_order": "ferromagnetic"}, "notes_on_the_results": {"notes": ["At Pt1, a coarser mesh of k-points changes the gradient by 17%.", "At Pt2, a coarser mesh of k-points changes the gradient by 11%.", "At Pt3, a coarser mesh of k-points changes the gradient by 8%.", "By Löwdin's projections in our DFT code, Pt2's d orbitals hold 9.00 electrons, and dxy + dx²−y² − (dxz + dyz)/2 − dz² is −0.08, with z along the axis of Vzz; Pt3's d orbitals hold 8.99 electrons, and dxy + dx²−y² − (dxz + dyz)/2 − dz² is −0.03, with z along the axis of Vzz; Pt4's d orbitals hold 9.02 electrons, and dxy + dx²−y² − (dxz + dyz)/2 − dz² is −0.05, with z along the axis of Vzz. These counts move charge from anions to cations, so they compare only between sites with like neighbours, and to about 0.03 electron. A positive imbalance makes Vzz more positive, but uneven p orbitals, which aren't counted, often outweigh it.", "The gradient at Pt1, Pt2, Pt3, Pt4 and Pt5 is what is left of large parts that cancel.", "The gradient at Ni1, Ni2 and Ni3 is less sure than the known error says. In our repeats of gradients over 0.3 × 10²¹ V/m² that passed our other checks, our DFT code's and VASP's sizes differed by over a quarter at 17 of 48 sites of Ni, against 4% of the sites of most other elements.", "At Ni1, Ni2 and Ni3, a coarser mesh of k-points may change the gradient by up to a quarter, or by 0.04 × 10²¹ V/m² where it is small.", "We haven't compared a gradient at Pt1, Pt2, Pt3, Pt4 and Pt5 with measurement, so the known error doesn't cover it.", "Where the asymmetry is near 1, Vzz's sign and axis say little."]}, "run_times": {"this_property": ["Our DFT code, r²SCAN single point with electric field gradients (12 atoms, 1,188 k-points, spin-polarised): 11 min on 16 vCPUs (Intel Xeon).", "Our DFT code, r²SCAN single point with electric field gradients on a coarser k-mesh as a check (12 atoms, 540 k-points, spin-polarised): 4.1 min on 16 vCPUs (Intel Xeon).", "Our DFT code, r²SCAN single point (12 atoms, 540 k-points, spin-polarised): 3.8 min on 16 vCPUs (AMD EPYC).", "Together these used 5.1 vCPU-hours."]}}